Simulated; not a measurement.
{"formula": "Y5BiSe4", "space_group": "C2/m", "property": "electric field gradients and quadrupole couplings", "method": {"name": "r²SCAN+rVV10", "program": "dft", "known_error": "In our tests on 74 crystals, 83 quadrupole couplings of various elements lay typically 10% from the measured ones, and within 25% four times in five, though small ones can be far off."}, "notes": ["The gradients are for atoms at rest. Vzz is the tensor's principal value of largest size. A coupling is the size of eQVzz/h, for the isotope's tabulated quadrupole moment Q (Stone, IAEA, INDC(NDS)-0833, 2021, and for Bi arXiv:2503.19488). A site's number counts its element's sites in the structure's order. The gradients are calculated with harder PAW data than usual, which can change the gradients at elements other than Bi by about a tenth.", "Spin–orbit coupling is left out, which can move the gradients at and beside Bi. In our tests it moved some heavy elements' by next to nothing, and Bi's in Bi₂Se₃ by over half."], "caution": "Some of these results are doubtful; see the notes after them.", "values": {"sites": {"Y1": {"Vzz_1e21_V_per_m2": 0.43, "asymmetry": 0.18}, "Y2": {"Vzz_1e21_V_per_m2": -2.5, "asymmetry": 0.12}, "Y3": {"Vzz_1e21_V_per_m2": 2.95, "asymmetry": 0.03}, "Bi": {"Vzz_1e21_V_per_m2": 2.27, "asymmetry": 0.19, "Vzz_axis": "along a", "isotope": "209Bi", "quadrupole_coupling_size_MHz": 23.2, "highest_NQR_line_MHz": 3.85}, "Se1": {"Vzz_1e21_V_per_m2": 2.32, "asymmetry": 0.99}, "Se2": {"Vzz_1e21_V_per_m2": -2.38, "asymmetry": 0.04}}}, "structure": {"cell": {"a": 13.683, "b": 4.151, "c": 10.118, "beta": 119.27}, "sites": [["Y", "2a", 0, 0, 0], ["Y", "4i", 0.2063, 0, 0.8145], ["Y", "4i", 0.3933, 0, 0.6108], ["Bi", "2c", 0, 0, 0.5], ["Se", "4i", 0.2041, 0, 0.2952], ["Se", "4i", 0.4044, 0, 0.103]], "relaxed_in": "r²SCAN+rVV10", "starting_structure": "a calculated one from the Alexandria database"}, "ground_state": {"method": "r²SCAN+rVV10", "program": "dft", "energy_above_hull_meV_per_atom": 22, "magnetic_order": "none"}, "notes_on_the_results": {"notes": ["At Bi, a coarser mesh of k-points changes the gradient by 9%.", "By Löwdin's projections, Bi's p orbital along the axis of Vzz holds 1.33 electrons, and the two across it 1.33 each on average. These counts move charge from anions to cations, so they compare only between sites with like neighbours, and to about 0.03 electron. In our tests an imbalance of under 0.2 electron followed the gradient poorly.", "At Y1, Y2, Y3, Se1 and Se2, a coarser mesh of k-points may change the gradient by up to a quarter, or by 0.04 × 10²¹ V/m² where it is small.", "Where the asymmetry is near 1, Vzz's sign and axis say little."]}, "run_times": {"this_property": ["r²SCAN+rVV10 single point with electric field gradients, 2 runs (10 atoms, 800 eV cutoff): 66 s (735 k-points) and 2.8 min (1,701 k-points) on 16 vCPUs (AMD EPYC).", "r²SCAN+rVV10 single point (10 atoms, 400 k-points): 22 s on 16 vCPUs (AMD EPYC).", "Together these used 69 vCPU-minutes."]}}